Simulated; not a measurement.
{"material": "amorphous Hf₄₃Al₃₅Si₂₂ oxide", "family": "amorphous high-κ oxides", "design": {"base": "Hf", "second": "Si", "second_percent": 22, "third": "Al", "third_percent": 35, "fourth": null, "fourth_percent": 0, "nitrogen": 0}, "nominal_atomic_percent": {"Al": 12.39, "Hf": 15.22, "O": 64.6, "Si": 7.79}, "method": "One cell of this glass, which learned potentials quenched from the melt and DFT then relaxed. One cell's values scatter about the glass's. Springs kept the hot anions from pairing. So fast a quench leaves more disorder than a real glass has, and the composition may really crystallise or unmix. VASP then calculated the cells in r²SCAN+rVV10 at one k-point, without spin. A cell counts as relaxed if no force is over 0.15 eV/Å. A learned potential proposes how the ions follow a strain or a field, and directions in which it slides are pinned. That can leave one cell's modulus a fifth too high. The moduli are Voigt's averages, an upper bound. Neighbours are counted within 1.32 times the cation's usual distance to its three nearest anions, and their means are over the cations. The mean bond length averages each kind of bond's median. The formation energy is from the elements' crystals and molecules, whose runs had their own cutoff and k-meshes, with no correction. The electrons' responses are plain r²SCAN's. The spectrum is of independent electrons on a finer mesh, with the empty bands raised by HSE06's shift. Tauc's line is fitted where α is 30,000 to 200,000 per cm, and no gap is given where it ends well below the cells' lowest transitions. The index is at 633 nm, from ε∞ in a finite field, with that spectrum's dispersion.", "check_against_measurements": {"summary": "Against measurements on dense films and bulk glasses of oxides and oxynitrides, this method's mean error, and its root-mean-square error in a change, were: density 1% low and 5% (45 cases); Young's modulus 18% low and 21% (29 cases); index 1% high and 3% (34 cases); dielectric constant κ 3% low and 37% (76 cases); Tauc gap 13% low and 23% (31 cases, and 1 with no value). Over amorphous materials of all sorts, they were 1% high and 2% for 50 bond lengths, and 1% high and 13% for 53 coordination numbers. No formation energy or thermal conductivity was compared.", "properties": {"density": {"bar": "met", "least_change_taken_as_resolved": "12%"}, "Young's modulus": {"bar": "missed, with an error in a change of 21% (23% among films), against a bar of 11% and 64% for predicting no change", "least_change_taken_as_resolved": "26%"}, "refractive index": {"bar": "missed, with an error in a change of 4.1% among films, against a bar of 3.5% and 19% for predicting no change", "least_change_taken_as_resolved": "7%"}, "dielectric constant κ": {"bar": "missed, with an error in a change of 37% (45% among films), against a bar of 15% and 90% for predicting no change", "least_change_taken_as_resolved": "57%"}, "Tauc gap": {"bar": "missed, with an error in a change of 23%, against a bar of 9% and 39% for predicting no change", "least_change_taken_as_resolved": "26%"}, "mean bond length": {"bar": "missed, with an error in a change of 2.7% among films, against a bar of 2% and 22% for predicting no change", "least_change_taken_as_resolved": "4%"}, "mean coordination number": {"bar": "missed, with an error in a change of 13% (15% among films), against a bar of 10% and 69% for predicting no change", "least_change_taken_as_resolved": "17%"}}}, "atoms_in_the_cell": {"Al": 12, "Hf": 15, "O": 64, "Si": 8}, "density_g_per_cm3": 5.828, "youngs_modulus_gpa": 126.114, "mean_coordination": 5.2, "mean_bond_length_angstrom": 1.926, "formation_energy_ev_per_atom": -3.339, "static_dielectric_constant": 10.201, "refractive_index": 1.821, "tauc_gap_ev": 5.995, "bulk_modulus_gpa": 103.32, "shear_modulus_gpa": 48.634, "electronic_dielectric_constant": 3.245, "hse06_gap_between_levels_at_gamma_ev": 5.362, "failures": [], "structure_from_the_learned_potential": {"cubic_cell_side_angstrom": 10.659, "positions_angstrom": {"Al": [[9.496, 9.559, 6.199], [9.022, 5.369, 8.687], [0.557, 1.365, 6.903], [8.703, 5.358, 3.651], [3.11, 6.207, 2.006], [7.318, 0.96, 5.815], [7.495, 3.883, 6.245], [1.971, 9.778, 6.118], [5.217, 7.619, 0.535], [4.826, 5.111, 6.901], [2.775, 5.719, 10.163], [7.254, 0.736, 2.615]], "Hf": [[2.874, 5.577, 4.608], [10.405, 4.34, 6.179], [0.618, 3.318, 9.283], [5.84, 2.197, 8.847], [8.645, 3.341, 0.8], [0.242, 7.532, 8.319], [3.459, 2.402, 6.573], [4.002, 0.117, 1.416], [8.654, 0.631, 8.954], [2.022, 2.933, 1.642], [7.669, 7.16, 5.959], [5.182, 9.934, 7.403], [9.642, 2.345, 3.738], [0.069, 0.404, 1.369], [8.291, 7.124, 0.752]], "O": [[5.236, 1.144, 0.12], [4.124, 1.544, 4.908], [1.293, 9.25, 4.587], [5.475, 0.337, 3.019], [7.956, 1.225, 4.215], [7.989, 5.237, 0.746], [10.068, 9.952, 2.947], [6.789, 2.44, 1.795], [4.377, 1.087, 7.909], [3.822, 4.176, 5.575], [6.409, 5.24, 6.108], [6.313, 7.249, 1.837], [3.701, 6.551, 6.318], [2.185, 0.861, 6.556], [5.012, 6.196, 8.386], [1.044, 8.593, 9.812], [8.981, 1.488, 1.93], [3.814, 9.712, 5.748], [4.131, 6.215, 0.511], [10.386, 1.662, 8.454], [9.612, 10.512, 10.463], [6.573, 7.642, 10.033], [4.019, 8.61, 8.311], [2.488, 7.34, 3.284], [9.361, 8.116, 7.169], [9.161, 6.025, 5.302], [3.412, 9.973, 3.313], [6.648, 0.182, 8.589], [2.182, 0.886, 0.968], [1.745, 6.624, 0.761], [2.366, 6.44, 8.666], [0.223, 2.458, 0.459], [7.838, 2.233, 9.767], [6.453, 8.246, 7.357], [7.615, 6.225, 8.045], [9.521, 4.082, 2.595], [10.521, 2.298, 5.583], [0.294, 10.236, 6.749], [1.838, 8.193, 7.038], [1.572, 9.151, 1.741], [1.051, 5.189, 5.024], [2.204, 4.06, 10.392], [0.813, 1.935, 2.925], [9.659, 4.224, 9.879], [4.297, 9.044, 0.667], [8.619, 8.889, 4.842], [0.036, 5.536, 7.867], [4.666, 3.584, 7.836], [8.743, 7.223, 2.903], [9.436, 6.867, 9.649], [1.468, 3.207, 7.368], [8.662, 3.767, 4.889], [5.999, 10.504, 5.537], [4.496, 5.992, 3.212], [5.548, 3.583, 10.367], [4.028, 2.565, 1.82], [7.008, 5.19, 3.35], [10.07, 8.0, 1.108], [6.786, 2.356, 6.749], [8.529, 0.219, 6.836], [7.658, 9.638, 2.337], [8.755, 4.056, 7.454], [6.333, 7.453, 4.522], [2.387, 4.698, 2.644]], "Si": [[5.401, 2.596, 0.951], [8.835, 8.902, 3.187], [0.921, 8.046, 0.654], [6.057, 6.463, 3.27], [6.346, 7.081, 8.517], [2.129, 8.92, 3.303], [3.181, 7.412, 7.626], [4.588, 0.039, 4.51]]}}, "structure_relaxed_by_dft": {"cubic_cell_side_angstrom": 10.659, "positions_angstrom": {"Al": [[9.507, 9.553, 6.205], [9.02, 5.363, 8.691], [0.577, 1.378, 6.915], [8.714, 5.353, 3.643], [3.108, 6.208, 2.016], [7.316, 0.957, 5.813], [7.486, 3.883, 6.235], [1.968, 9.777, 6.126], [5.222, 7.613, 0.544], [4.825, 5.118, 6.897], [2.784, 5.717, 10.169], [7.258, 0.73, 2.609]], "Hf": [[2.877, 5.576, 4.607], [10.397, 4.33, 6.173], [0.609, 3.346, 9.268], [5.84, 2.199, 8.857], [8.648, 3.334, 0.795], [0.253, 7.505, 8.327], [3.465, 2.404, 6.572], [3.991, 0.119, 1.41], [8.655, 0.641, 8.938], [2.005, 2.94, 1.626], [7.676, 7.161, 5.955], [5.183, 9.945, 7.398], [9.639, 2.333, 3.738], [0.074, 0.413, 1.359], [8.286, 7.121, 0.759]], "O": [[5.229, 1.148, 0.116], [4.131, 1.547, 4.909], [1.278, 9.251, 4.596], [5.476, 0.324, 3.011], [7.948, 1.22, 4.211], [7.986, 5.235, 0.763], [10.074, 9.966, 2.948], [6.79, 2.421, 1.793], [4.38, 1.096, 7.91], [3.823, 4.181, 5.582], [6.415, 5.254, 6.116], [6.318, 7.244, 1.843], [3.695, 6.553, 6.315], [2.201, 0.853, 6.56], [5.008, 6.214, 8.38], [1.045, 8.589, 9.809], [8.983, 1.486, 1.923], [3.81, 9.698, 5.739], [4.133, 6.215, 0.523], [10.378, 1.685, 8.45], [9.605, 10.522, 10.449], [6.574, 7.649, 10.038], [4.02, 8.622, 8.308], [2.494, 7.353, 3.286], [9.381, 8.096, 7.162], [9.162, 6.015, 5.302], [3.39, 9.998, 3.307], [6.647, 0.191, 8.581], [2.173, 0.898, 0.955], [1.746, 6.623, 0.765], [2.372, 6.441, 8.67], [0.211, 2.466, 0.443], [7.835, 2.236, 9.762], [6.463, 8.255, 7.356], [7.623, 6.231, 8.056], [9.528, 4.076, 2.597], [10.523, 2.289, 5.583], [0.295, 10.247, 6.767], [1.837, 8.195, 7.045], [1.567, 9.157, 1.736], [1.05, 5.171, 5.015], [2.197, 4.066, 10.395], [0.803, 1.933, 2.907], [9.636, 4.222, 9.883], [4.296, 9.036, 0.681], [8.632, 8.881, 4.843], [0.058, 5.485, 7.899], [4.681, 3.595, 7.837], [8.747, 7.214, 2.907], [9.448, 6.864, 9.653], [1.474, 3.189, 7.362], [8.662, 3.756, 4.89], [5.996, 10.502, 5.536], [4.495, 5.992, 3.219], [5.548, 3.592, 10.377], [4.016, 2.563, 1.822], [7.011, 5.189, 3.37], [10.068, 8.004, 1.12], [6.785, 2.353, 6.745], [8.526, 0.209, 6.829], [7.668, 9.635, 2.325], [8.747, 4.067, 7.446], [6.327, 7.469, 4.525], [2.384, 4.694, 2.645]], "Si": [[5.395, 2.601, 0.962], [8.846, 8.903, 3.185], [0.918, 8.044, 0.654], [6.059, 6.464, 3.282], [6.352, 7.091, 8.519], [2.115, 8.93, 3.306], [3.185, 7.417, 7.626], [4.588, 0.035, 4.504]]}}, "run_times": ["melt and quench on the learned potential PET-MAD-S 1.6 (with VASP's single points, to correct its pressure), 6 runs (96 to 99 atoms): 6,956 to 7,451 s each on 4 vCPUs (AMD EPYC).", "r²SCAN+rVV10 relaxation in VASP, 6 runs (96 to 99 atoms): 403 to 1,007 s each on 16 vCPUs (AMD EPYC).", "r²SCAN response to a field in VASP, 4 runs (96 to 99 atoms): 1,244 to 1,739 s each on 16 vCPUs (AMD EPYC).", "r²SCAN+rVV10 force constants in VASP, 4 runs (96 to 99 atoms): 448 to 1,195 s each on 16 vCPUs (AMD EPYC).", "r²SCAN+rVV10 elastic constants in VASP, 6 runs (96 to 99 atoms): 607 to 1,460 s each on 16 vCPUs (AMD EPYC, Intel Xeon).", "HSE06 levels in VASP, 4 runs (96 to 99 atoms): 187 to 217 s each on 16 vCPUs (AMD EPYC).", "r²SCAN optical spectrum in VASP, 4 runs (96 to 99 atoms): 655 to 872 s each on 16 vCPUs (AMD EPYC)."]}